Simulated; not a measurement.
{"series": "Selective deposition: Cu(dmap)₂ [bis(1-dimethylamino-2-propoxo)copper] on each surface", "what_changes": "the surface", "about": "These values are gathered from the members' own records, and the series may have further members that aren't given here. A pair of members is compared in the methods that have both. The methods disagree on it if two put it in opposite orders, each by more than any stated margin, and it's otherwise too close to tell if one is within that margin. Signs are counted likewise. A percentage is null where the mean size is within the margin. Agreement between methods doesn't show that they're right.", "quantities": [{"quantity": "the whole molecule's adsorption energy, in eV", "methods_and_checks": ["Plane-wave PAW DFT on slabs in the DFT code. Learned potentials proposed the structures, r²SCAN+rVV10 converged them, and any other method is a single point on those. Energies have no zero-point terms. The fastest of the searched reactions is taken for each member, by transition-state theory at 250 °C and 10 Pa, so its sort can change along the series. No rate can exceed the gas's collisions with a site. A star marks what is bound to the surface, and an amorphous face is one small patch, whose sites may not be typical. A product can fall back until its by-product leaves, or until a further step uses it up, which is assumed to take a second. An H atom that splits off an arriving molecule on a metal is assumed not to return. This method's transition states missed our check against measurements: r²SCAN+rVV10 put 18 of 19, mostly of small molecules on silicon and metals, lower against the gas than experiments do, and was off by 0.38 eV on average (76% of their mean size, or 3.7 decades in a rate at 250 °C), and rev-vdW-DF2 by 0.30 eV (59%). A second check judged r²SCAN+rVV10's mean errors by pass marks that we fixed beforehand. Its measurements are mostly of small molecules, and its desorptions mostly of weakly bound ones, near 200 K. The 55 free-energy barriers to desorption from metals were 22% off, mostly too high, which passes, but is no better than guessing one value for all (rev-vdW-DF2 was 30% off, mostly too low, and misses). Without Au and Ag r²SCAN+rVV10's error is 32%, which would miss. The 31 on bare oxides and graphite were 18% off, which passes (rev-vdW-DF2 was 29% off, and misses). The 20 prefactors of desorption were 1.5 decades off, mostly too high, which only just passes, but is no better than guessing one value for all. The 16 free-energy barriers to a first reaction on metals were 26% off, mostly too low, which misses (rev-vdW-DF2 was 26% off, mostly too low, and misses). The 14 free-energy barriers to a layer's decomposition on metals were 51% off, mostly too high, which misses, and is no better than guessing one value for all (rev-vdW-DF2 was 50% off, and misses). The worst was four times too high, in a perfect layer that left its fragments no free site, and 3 more layers gave no value. The 10 chances that a precursor reacts at a collision were 4.2 decades off, too high in 8, which misses, and is no better than guessing one value for all (rev-vdW-DF2 was 4.0 decades off, too high in 8, and misses). About half of those references are our estimates from the dose that saturates a face, whereas the calculation is for its best site. The 12 chances that H₂ or CH₄ reacts at a collision with a metal were 1.6 decades off, too high in 12, which passes (rev-vdW-DF2 was 1.0 decades off, too high in 10, and passes). The 43 full layers' densities were 27% off, which misses. On metals the outcome was right for 42 of 43 molecules that react on heating, and 18 of 27 that leave whole, which misses. Another 5 of its slowest cases hadn't ended. No rate was checked for a precursor of Mo, Ru or Hf, on a native oxide, or for any precursor on a layer. These are calculated steps on ideal slabs, and no forecast of whether or where a film grows, even where the methods agree. A rule that we built on such steps called 22 of 50 published cases of selective deposition rightly (44%), where always saying “no selectivity” gets 25."], "members": [{"member": "amorphous SiO₂ with 4.1 OH per nm²", "r²SCAN+rVV10": -2.03, "rev-vdW-DF2": -1.91, "optB88-vdW": -2.25, "HSE06-D3(BJ)": -2.11, "ωB97M-V": -2.01}, {"member": "amorphous Si₃N₄ with 4.3 NH₂ and 4.3 NH per nm²", "note": "Its cell is the wider one.", "r²SCAN+rVV10": -1.33, "rev-vdW-DF2": -1.16, "optB88-vdW": -1.48, "HSE06-D3(BJ)": -1.47, "ωB97M-V": -1.44}, {"member": "bare Cu(111)", "note": "Its cell is the wider one. The lowest pose, at -2.88 eV in r²SCAN+rVV10, has one of the molecule's own bonds open. It isn't taken as the bound molecule, as a reaction's path opens such a bond on its way. That can be easy, and a molecule that settles in that pose is held more firmly, and may face higher barriers, than is given.", "r²SCAN+rVV10": -2.65, "rev-vdW-DF2": -2.21, "optB88-vdW": -2.45}, {"member": "bare Ru(0001)", "note": "Its cell is the wider one. The bound molecule has a bond far longer than in the gas (Cu–N, by 158%), so it's only loosely called whole. Its binding, and the barriers that count from it, are those of a molecule that has already opened or partly come apart.", "r²SCAN+rVV10": -4.49, "rev-vdW-DF2": -4.08, "optB88-vdW": -4.17}, {"member": "bare TiN(100)", "note": "Its cell is the wider one. The bound molecule has a bond far longer than in the gas (Cu–N, by 134%), so it's only loosely called whole. Its binding, and the barriers that count from it, are those of a molecule that has already opened or partly come apart.", "r²SCAN+rVV10": -4.4, "rev-vdW-DF2": -4.01, "optB88-vdW": -4.36}, {"member": "methylated amorphous SiO₂ (a model of SiOCH), with 2.8 Si–CH₃ and 1.4 OH per nm²", "r²SCAN+rVV10": -1.38, "rev-vdW-DF2": -1.29, "optB88-vdW": -1.66, "HSE06-D3(BJ)": -1.53, "ωB97M-V": -1.43}], "agreement": {"margin": 0.03, "all methods": {"on_each_member's_sign": {"agree": 6, "disagree": 0}, "on_each_pair's_order": {"agree": 13, "disagree": 1, "too_close_to_tell": 1}}, "rev-vdW-DF2 against r²SCAN+rVV10": {"on_each_member's_sign": {"agree": 6, "disagree": 0}, "on_each_pair's_order": {"agree": 15, "disagree": 0}, "mean_difference": 0.27, "mean_absolute_difference_as_percent_of_the_mean_size": 10.0, "mean_absolute_difference_in_changes_between_members_as_percent_of_their_mean_size": 11.1}, "optB88-vdW against r²SCAN+rVV10": {"on_each_member's_sign": {"agree": 6, "disagree": 0}, "on_each_pair's_order": {"agree": 14, "disagree": 1}, "mean_difference": -0.015, "mean_absolute_difference_as_percent_of_the_mean_size": 7.4, "mean_absolute_difference_in_changes_between_members_as_percent_of_their_mean_size": 17.5}, "HSE06-D3(BJ) against r²SCAN+rVV10": {"on_each_member's_sign": {"agree": 3, "disagree": 0}, "on_each_pair's_order": {"agree": 3, "disagree": 0}, "mean_difference": -0.123, "mean_absolute_difference_as_percent_of_the_mean_size": 7.8, "mean_absolute_difference_in_changes_between_members_as_percent_of_their_mean_size": 10.0}, "ωB97M-V against r²SCAN+rVV10": {"on_each_member's_sign": {"agree": 3, "disagree": 0}, "on_each_pair's_order": {"agree": 2, "disagree": 0, "too_close_to_tell": 1}, "mean_difference": -0.0467, "mean_absolute_difference_as_percent_of_the_mean_size": 3.8, "mean_absolute_difference_in_changes_between_members_as_percent_of_their_mean_size": 18.6}}}, {"quantity": "the energy of the fastest reaction's top, from the reactants, in eV", "methods_and_checks": ["Plane-wave PAW DFT on slabs in the DFT code. Learned potentials proposed the structures, r²SCAN+rVV10 converged them, and any other method is a single point on those. Energies have no zero-point terms. The fastest of the searched reactions is taken for each member, by transition-state theory at 250 °C and 10 Pa, so its sort can change along the series. No rate can exceed the gas's collisions with a site. A star marks what is bound to the surface, and an amorphous face is one small patch, whose sites may not be typical. A product can fall back until its by-product leaves, or until a further step uses it up, which is assumed to take a second. An H atom that splits off an arriving molecule on a metal is assumed not to return. This method's transition states missed our check against measurements: r²SCAN+rVV10 put 18 of 19, mostly of small molecules on silicon and metals, lower against the gas than experiments do, and was off by 0.38 eV on average (76% of their mean size, or 3.7 decades in a rate at 250 °C), and rev-vdW-DF2 by 0.30 eV (59%). A second check judged r²SCAN+rVV10's mean errors by pass marks that we fixed beforehand. Its measurements are mostly of small molecules, and its desorptions mostly of weakly bound ones, near 200 K. The 55 free-energy barriers to desorption from metals were 22% off, mostly too high, which passes, but is no better than guessing one value for all (rev-vdW-DF2 was 30% off, mostly too low, and misses). Without Au and Ag r²SCAN+rVV10's error is 32%, which would miss. The 31 on bare oxides and graphite were 18% off, which passes (rev-vdW-DF2 was 29% off, and misses). The 20 prefactors of desorption were 1.5 decades off, mostly too high, which only just passes, but is no better than guessing one value for all. The 16 free-energy barriers to a first reaction on metals were 26% off, mostly too low, which misses (rev-vdW-DF2 was 26% off, mostly too low, and misses). The 14 free-energy barriers to a layer's decomposition on metals were 51% off, mostly too high, which misses, and is no better than guessing one value for all (rev-vdW-DF2 was 50% off, and misses). The worst was four times too high, in a perfect layer that left its fragments no free site, and 3 more layers gave no value. The 10 chances that a precursor reacts at a collision were 4.2 decades off, too high in 8, which misses, and is no better than guessing one value for all (rev-vdW-DF2 was 4.0 decades off, too high in 8, and misses). About half of those references are our estimates from the dose that saturates a face, whereas the calculation is for its best site. The 12 chances that H₂ or CH₄ reacts at a collision with a metal were 1.6 decades off, too high in 12, which passes (rev-vdW-DF2 was 1.0 decades off, too high in 10, and passes). The 43 full layers' densities were 27% off, which misses. On metals the outcome was right for 42 of 43 molecules that react on heating, and 18 of 27 that leave whole, which misses. Another 5 of its slowest cases hadn't ended. No rate was checked for a precursor of Mo, Ru or Hf, on a native oxide, or for any precursor on a layer. These are calculated steps on ideal slabs, and no forecast of whether or where a film grows, even where the methods agree. A rule that we built on such steps called 22 of 50 published cases of selective deposition rightly (44%), where always saying “no selectivity” gets 25."], "members": [{"member": "amorphous SiO₂ with 4.1 OH per nm²", "note": "O–H* + Cu(dmap)₂ → O–Cu(dmap)* + Hdmap. The path rises to its products with no saddle."}, {"member": "amorphous Si₃N₄ with 4.3 NH₂ and 4.3 NH per nm²", "note": "N–H* + Cu(dmap)₂ → N–Cu(dmap)* + Hdmap. In r²SCAN+rVV10 its products lie 0.80 eV above that top, which can matter more to its rate. Its cell is the wider one.", "r²SCAN+rVV10": -0.57, "rev-vdW-DF2": -0.39, "optB88-vdW": -0.74, "HSE06-D3(BJ)": -0.74, "ωB97M-V": -0.71}, {"member": "bare Cu(111)", "note": "Cu(dmap)₂ → Cu(dmap)* + dmap*. One of its bonds parts where no saddle was located, so its saddle is that of another stage. Its cell is the wider one. The lowest pose, at -2.88 eV in r²SCAN+rVV10, has one of the molecule's own bonds open. It isn't taken as the bound molecule, as a reaction's path opens such a bond on its way. That can be easy, and a molecule that settles in that pose is held more firmly, and may face higher barriers, than is given.", "r²SCAN+rVV10": -2.18, "rev-vdW-DF2": -1.68, "optB88-vdW": -1.91}, {"member": "bare Ru(0001)", "note": "Cu(dmap)₂ → C₁₀H₂₃CuN₂O₂* + H*, by C–H scission. Its cell is the wider one. The bound molecule has a bond far longer than in the gas (Cu–N, by 158%), so it's only loosely called whole. Its binding, and the barriers that count from it, are those of a molecule that has already opened or partly come apart.", "r²SCAN+rVV10": -3.79, "rev-vdW-DF2": -3.34, "optB88-vdW": -3.3}, {"member": "bare TiN(100)", "note": "Cu(dmap)₂ → Cu(dmap)* + dmap*. One of its bonds parts where no saddle was located, so its saddle is that of another stage. Its cell is the wider one. The bound molecule has a bond far longer than in the gas (Cu–N, by 134%), so it's only loosely called whole. Its binding, and the barriers that count from it, are those of a molecule that has already opened or partly come apart.", "r²SCAN+rVV10": -3.61, "rev-vdW-DF2": -3.34, "optB88-vdW": -3.67}, {"member": "methylated amorphous SiO₂ (a model of SiOCH), with 2.8 Si–CH₃ and 1.4 OH per nm²", "note": "O–H* + Cu(dmap)₂ → O–Cu(dmap)* + Hdmap. In r²SCAN+rVV10 its products lie 1.04 eV above that top, which can matter more to its rate.", "r²SCAN+rVV10": -0.99, "rev-vdW-DF2": -0.85, "optB88-vdW": -1.24, "HSE06-D3(BJ)": -1.09, "ωB97M-V": -1.14}], "agreement": {"margin": 0.03, "all methods": {"on_each_member's_sign": {"agree": 5, "disagree": 0}, "on_each_pair's_order": {"agree": 9, "disagree": 1}}, "rev-vdW-DF2 against r²SCAN+rVV10": {"on_each_member's_sign": {"agree": 5, "disagree": 0}, "on_each_pair's_order": {"agree": 9, "disagree": 0, "too_close_to_tell": 1}, "mean_difference": 0.308, "mean_absolute_difference_as_percent_of_the_mean_size": 13.8, "mean_absolute_difference_in_changes_between_members_as_percent_of_their_mean_size": 10.9}, "optB88-vdW against r²SCAN+rVV10": {"on_each_member's_sign": {"agree": 5, "disagree": 0}, "on_each_pair's_order": {"agree": 9, "disagree": 1}, "mean_difference": 0.056, "mean_absolute_difference_as_percent_of_the_mean_size": 11.1, "mean_absolute_difference_in_changes_between_members_as_percent_of_their_mean_size": 21.2}, "HSE06-D3(BJ) against r²SCAN+rVV10": {"on_each_member's_sign": {"agree": 2, "disagree": 0}, "on_each_pair's_order": {"agree": 1, "disagree": 0}, "mean_difference": -0.135, "mean_absolute_difference_as_percent_of_the_mean_size": 17.3, "mean_absolute_difference_in_changes_between_members_as_percent_of_their_mean_size": 16.7}, "ωB97M-V against r²SCAN+rVV10": {"on_each_member's_sign": {"agree": 2, "disagree": 0}, "on_each_pair's_order": {"agree": 1, "disagree": 0}, "mean_difference": -0.145, "mean_absolute_difference_as_percent_of_the_mean_size": 18.6, "mean_absolute_difference_in_changes_between_members_as_percent_of_their_mean_size": 2.4}}}, {"quantity": "the fastest reaction's effective free-energy barrier G at 250 °C and 10 Pa, in eV, such that its rate for a site is (kT/h) exp(−G/kT)", "methods_and_checks": ["Plane-wave PAW DFT on slabs in the DFT code. Learned potentials proposed the structures, r²SCAN+rVV10 converged them, and any other method is a single point on those. Energies have no zero-point terms. The fastest of the searched reactions is taken for each member, by transition-state theory at 250 °C and 10 Pa, so its sort can change along the series. No rate can exceed the gas's collisions with a site. A star marks what is bound to the surface, and an amorphous face is one small patch, whose sites may not be typical. A product can fall back until its by-product leaves, or until a further step uses it up, which is assumed to take a second. An H atom that splits off an arriving molecule on a metal is assumed not to return. This method's transition states missed our check against measurements: r²SCAN+rVV10 put 18 of 19, mostly of small molecules on silicon and metals, lower against the gas than experiments do, and was off by 0.38 eV on average (76% of their mean size, or 3.7 decades in a rate at 250 °C), and rev-vdW-DF2 by 0.30 eV (59%). A second check judged r²SCAN+rVV10's mean errors by pass marks that we fixed beforehand. Its measurements are mostly of small molecules, and its desorptions mostly of weakly bound ones, near 200 K. The 55 free-energy barriers to desorption from metals were 22% off, mostly too high, which passes, but is no better than guessing one value for all (rev-vdW-DF2 was 30% off, mostly too low, and misses). Without Au and Ag r²SCAN+rVV10's error is 32%, which would miss. The 31 on bare oxides and graphite were 18% off, which passes (rev-vdW-DF2 was 29% off, and misses). The 20 prefactors of desorption were 1.5 decades off, mostly too high, which only just passes, but is no better than guessing one value for all. The 16 free-energy barriers to a first reaction on metals were 26% off, mostly too low, which misses (rev-vdW-DF2 was 26% off, mostly too low, and misses). The 14 free-energy barriers to a layer's decomposition on metals were 51% off, mostly too high, which misses, and is no better than guessing one value for all (rev-vdW-DF2 was 50% off, and misses). The worst was four times too high, in a perfect layer that left its fragments no free site, and 3 more layers gave no value. The 10 chances that a precursor reacts at a collision were 4.2 decades off, too high in 8, which misses, and is no better than guessing one value for all (rev-vdW-DF2 was 4.0 decades off, too high in 8, and misses). About half of those references are our estimates from the dose that saturates a face, whereas the calculation is for its best site. The 12 chances that H₂ or CH₄ reacts at a collision with a metal were 1.6 decades off, too high in 12, which passes (rev-vdW-DF2 was 1.0 decades off, too high in 10, and passes). The 43 full layers' densities were 27% off, which misses. On metals the outcome was right for 42 of 43 molecules that react on heating, and 18 of 27 that leave whole, which misses. Another 5 of its slowest cases hadn't ended. No rate was checked for a precursor of Mo, Ru or Hf, on a native oxide, or for any precursor on a layer. These are calculated steps on ideal slabs, and no forecast of whether or where a film grows, even where the methods agree. A rule that we built on such steps called 22 of 50 published cases of selective deposition rightly (44%), where always saying “no selectivity” gets 25."], "members": [{"member": "amorphous SiO₂ with 4.1 OH per nm²", "note": "O–H* + Cu(dmap)₂ → O–Cu(dmap)* + Hdmap. The path rises to its products with no saddle. In r²SCAN+rVV10 that rate is 10^4.1 s⁻¹.", "r²SCAN+rVV10": 0.92, "rev-vdW-DF2": 0.92, "optB88-vdW": 0.92, "HSE06-D3(BJ)": 0.92, "ωB97M-V": 0.92}, {"member": "amorphous Si₃N₄ with 4.3 NH₂ and 4.3 NH per nm²", "note": "N–H* + Cu(dmap)₂ → N–Cu(dmap)* + Hdmap. In r²SCAN+rVV10 its products lie 0.80 eV above that top, which can matter more to its rate. In r²SCAN+rVV10 that rate is 10^1.9 s⁻¹. Its cell is the wider one.", "r²SCAN+rVV10": 1.16, "rev-vdW-DF2": 1.29, "optB88-vdW": 1.08, "HSE06-D3(BJ)": 0.96, "ωB97M-V": 1.02}, {"member": "bare Cu(111)", "note": "Cu(dmap)₂ → Cu(dmap)* + dmap*. One of its bonds parts where no saddle was located, so its saddle is that of another stage. In r²SCAN+rVV10 that rate is 10^3.6 s⁻¹. By r²SCAN+rVV10 at 250 °C its product mostly falls back, so its rate rests on the assumed further step, and would be higher if that is quicker, as when its parts move apart on the metal or one of them desorbs. Even unreacted, the molecule stays bound for over a second. Its cell is the wider one. The lowest pose, at -2.88 eV in r²SCAN+rVV10, has one of the molecule's own bonds open. It isn't taken as the bound molecule, as a reaction's path opens such a bond on its way. That can be easy, and a molecule that settles in that pose is held more firmly, and may face higher barriers, than is given.", "r²SCAN+rVV10": 0.98, "rev-vdW-DF2": 1.09, "optB88-vdW": 1.1}, {"member": "bare Ru(0001)", "note": "Cu(dmap)₂ → C₁₀H₂₃CuN₂O₂* + H*, by C–H scission. In r²SCAN+rVV10 that rate is 10^4.1 s⁻¹. Even unreacted, the molecule stays bound for over a second. Its cell is the wider one. The bound molecule has a bond far longer than in the gas (Cu–N, by 158%), so it's only loosely called whole. Its binding, and the barriers that count from it, are those of a molecule that has already opened or partly come apart.", "r²SCAN+rVV10": 0.92, "rev-vdW-DF2": 0.92, "optB88-vdW": 0.92}, {"member": "bare TiN(100)", "note": "Cu(dmap)₂ → Cu(dmap)* + dmap*. One of its bonds parts where no saddle was located, so its saddle is that of another stage. No value is given, since a reaction is crossed far faster than any lasts, so that the rate would rest on what happens next. Even unreacted, the molecule stays bound for over a second. Its cell is the wider one. The bound molecule has a bond far longer than in the gas (Cu–N, by 134%), so it's only loosely called whole. Its binding, and the barriers that count from it, are those of a molecule that has already opened or partly come apart."}, {"member": "methylated amorphous SiO₂ (a model of SiOCH), with 2.8 Si–CH₃ and 1.4 OH per nm²", "note": "O–H* + Cu(dmap)₂ → O–Cu(dmap)* + Hdmap. In r²SCAN+rVV10 its products lie 1.04 eV above that top, which can matter more to its rate. In r²SCAN+rVV10 that rate is 10^3.4 s⁻¹.", "r²SCAN+rVV10": 1.0, "rev-vdW-DF2": 0.97, "optB88-vdW": 0.93, "HSE06-D3(BJ)": 0.92, "ωB97M-V": 0.93}], "agreement": {"margin": 0.05, "all methods": {"on_each_member's_sign": {"agree": 5, "disagree": 0}, "on_each_pair's_order": {"agree": 3, "disagree": 0, "too_close_to_tell": 7}}, "rev-vdW-DF2 against r²SCAN+rVV10": {"on_each_member's_sign": {"agree": 5, "disagree": 0}, "on_each_pair's_order": {"agree": 6, "disagree": 0, "too_close_to_tell": 4}, "mean_difference": 0.042, "mean_absolute_difference_as_percent_of_the_mean_size": 5.4, "mean_absolute_difference_in_changes_between_members_as_percent_of_their_mean_size": 76.8}, "optB88-vdW against r²SCAN+rVV10": {"on_each_member's_sign": {"agree": 5, "disagree": 0}, "on_each_pair's_order": {"agree": 5, "disagree": 0, "too_close_to_tell": 5}, "mean_difference": -0.006, "mean_absolute_difference_as_percent_of_the_mean_size": 5.4, "mean_absolute_difference_in_changes_between_members_as_percent_of_their_mean_size": 83.9}, "HSE06-D3(BJ) against r²SCAN+rVV10": {"on_each_member's_sign": {"agree": 3, "disagree": 0}, "on_each_pair's_order": {"agree": 0, "disagree": 0, "too_close_to_tell": 3}, "mean_difference": -0.0933, "mean_absolute_difference_as_percent_of_the_mean_size": 9.1, "mean_absolute_difference_in_changes_between_members_as_percent_of_their_mean_size": 83.3}, "ωB97M-V against r²SCAN+rVV10": {"on_each_member's_sign": {"agree": 3, "disagree": 0}, "on_each_pair's_order": {"agree": 2, "disagree": 0, "too_close_to_tell": 1}, "mean_difference": -0.07, "mean_absolute_difference_as_percent_of_the_mean_size": 6.8, "mean_absolute_difference_in_changes_between_members_as_percent_of_their_mean_size": 58.3}}}, {"quantity": "the fastest reaction's barrier from the bound molecule, in eV", "methods_and_checks": ["Plane-wave PAW DFT on slabs in the DFT code. Learned potentials proposed the structures, r²SCAN+rVV10 converged them, and any other method is a single point on those. Energies have no zero-point terms. The fastest of the searched reactions is taken for each member, by transition-state theory at 250 °C and 10 Pa, so its sort can change along the series. No rate can exceed the gas's collisions with a site. A star marks what is bound to the surface, and an amorphous face is one small patch, whose sites may not be typical. A product can fall back until its by-product leaves, or until a further step uses it up, which is assumed to take a second. An H atom that splits off an arriving molecule on a metal is assumed not to return. This method's transition states missed our check against measurements: r²SCAN+rVV10 put 18 of 19, mostly of small molecules on silicon and metals, lower against the gas than experiments do, and was off by 0.38 eV on average (76% of their mean size, or 3.7 decades in a rate at 250 °C), and rev-vdW-DF2 by 0.30 eV (59%). A second check judged r²SCAN+rVV10's mean errors by pass marks that we fixed beforehand. Its measurements are mostly of small molecules, and its desorptions mostly of weakly bound ones, near 200 K. The 55 free-energy barriers to desorption from metals were 22% off, mostly too high, which passes, but is no better than guessing one value for all (rev-vdW-DF2 was 30% off, mostly too low, and misses). Without Au and Ag r²SCAN+rVV10's error is 32%, which would miss. The 31 on bare oxides and graphite were 18% off, which passes (rev-vdW-DF2 was 29% off, and misses). The 20 prefactors of desorption were 1.5 decades off, mostly too high, which only just passes, but is no better than guessing one value for all. The 16 free-energy barriers to a first reaction on metals were 26% off, mostly too low, which misses (rev-vdW-DF2 was 26% off, mostly too low, and misses). The 14 free-energy barriers to a layer's decomposition on metals were 51% off, mostly too high, which misses, and is no better than guessing one value for all (rev-vdW-DF2 was 50% off, and misses). The worst was four times too high, in a perfect layer that left its fragments no free site, and 3 more layers gave no value. The 10 chances that a precursor reacts at a collision were 4.2 decades off, too high in 8, which misses, and is no better than guessing one value for all (rev-vdW-DF2 was 4.0 decades off, too high in 8, and misses). About half of those references are our estimates from the dose that saturates a face, whereas the calculation is for its best site. The 12 chances that H₂ or CH₄ reacts at a collision with a metal were 1.6 decades off, too high in 12, which passes (rev-vdW-DF2 was 1.0 decades off, too high in 10, and passes). The 43 full layers' densities were 27% off, which misses. On metals the outcome was right for 42 of 43 molecules that react on heating, and 18 of 27 that leave whole, which misses. Another 5 of its slowest cases hadn't ended. No rate was checked for a precursor of Mo, Ru or Hf, on a native oxide, or for any precursor on a layer. These are calculated steps on ideal slabs, and no forecast of whether or where a film grows, even where the methods agree. A rule that we built on such steps called 22 of 50 published cases of selective deposition rightly (44%), where always saying “no selectivity” gets 25."], "members": [{"member": "amorphous Si₃N₄ with 4.3 NH₂ and 4.3 NH per nm²", "note": "N–H* + Cu(dmap)₂ → N–Cu(dmap)* + Hdmap. In r²SCAN+rVV10 its products lie 0.80 eV above that top, which can matter more to its rate. Its cell is the wider one.", "r²SCAN+rVV10": 0.75, "rev-vdW-DF2": 0.77, "optB88-vdW": 0.74, "HSE06-D3(BJ)": 0.73, "ωB97M-V": 0.73}, {"member": "bare Cu(111)", "note": "Cu(dmap)₂ → Cu(dmap)* + dmap*. One of its bonds parts where no saddle was located, so its saddle is that of another stage. Its cell is the wider one. The lowest pose, at -2.88 eV in r²SCAN+rVV10, has one of the molecule's own bonds open. It isn't taken as the bound molecule, as a reaction's path opens such a bond on its way. That can be easy, and a molecule that settles in that pose is held more firmly, and may face higher barriers, than is given.", "r²SCAN+rVV10": 0.47, "rev-vdW-DF2": 0.53, "optB88-vdW": 0.54}, {"member": "bare Ru(0001)", "note": "Cu(dmap)₂ → C₁₀H₂₃CuN₂O₂* + H*, by C–H scission. Its cell is the wider one. The bound molecule has a bond far longer than in the gas (Cu–N, by 158%), so it's only loosely called whole. Its binding, and the barriers that count from it, are those of a molecule that has already opened or partly come apart.", "r²SCAN+rVV10": 0.7, "rev-vdW-DF2": 0.74, "optB88-vdW": 0.87}, {"member": "bare TiN(100)", "note": "Cu(dmap)₂ → Cu(dmap)* + dmap*. One of its bonds parts where no saddle was located, so its saddle is that of another stage. Its cell is the wider one. The bound molecule has a bond far longer than in the gas (Cu–N, by 134%), so it's only loosely called whole. Its binding, and the barriers that count from it, are those of a molecule that has already opened or partly come apart.", "r²SCAN+rVV10": 0.78, "rev-vdW-DF2": 0.66, "optB88-vdW": 0.69}, {"member": "methylated amorphous SiO₂ (a model of SiOCH), with 2.8 Si–CH₃ and 1.4 OH per nm²", "note": "O–H* + Cu(dmap)₂ → O–Cu(dmap)* + Hdmap. In r²SCAN+rVV10 its products lie 1.04 eV above that top, which can matter more to its rate.", "r²SCAN+rVV10": 0.4, "rev-vdW-DF2": 0.45, "optB88-vdW": 0.42, "HSE06-D3(BJ)": 0.44, "ωB97M-V": 0.29}], "agreement": {"margin": 0.03, "all methods": {"on_each_member's_sign": {"agree": 5, "disagree": 0}, "on_each_pair's_order": {"agree": 7, "disagree": 2, "too_close_to_tell": 1}}, "rev-vdW-DF2 against r²SCAN+rVV10": {"on_each_member's_sign": {"agree": 5, "disagree": 0}, "on_each_pair's_order": {"agree": 7, "disagree": 1, "too_close_to_tell": 2}, "mean_difference": 0.01, "mean_absolute_difference_as_percent_of_the_mean_size": 9.4, "mean_absolute_difference_in_changes_between_members_as_percent_of_their_mean_size": 37.5}, "optB88-vdW against r²SCAN+rVV10": {"on_each_member's_sign": {"agree": 5, "disagree": 0}, "on_each_pair's_order": {"agree": 7, "disagree": 2, "too_close_to_tell": 1}, "mean_difference": 0.032, "mean_absolute_difference_as_percent_of_the_mean_size": 11.6, "mean_absolute_difference_in_changes_between_members_as_percent_of_their_mean_size": 57.7}, "HSE06-D3(BJ) against r²SCAN+rVV10": {"on_each_member's_sign": {"agree": 2, "disagree": 0}, "on_each_pair's_order": {"agree": 1, "disagree": 0}, "mean_difference": 0.01, "mean_absolute_difference_as_percent_of_the_mean_size": 5.2, "mean_absolute_difference_in_changes_between_members_as_percent_of_their_mean_size": 17.1}, "ωB97M-V against r²SCAN+rVV10": {"on_each_member's_sign": {"agree": 2, "disagree": 0}, "on_each_pair's_order": {"agree": 1, "disagree": 0}, "mean_difference": -0.065, "mean_absolute_difference_as_percent_of_the_mean_size": 11.3, "mean_absolute_difference_in_changes_between_members_as_percent_of_their_mean_size": 25.7}}}]}